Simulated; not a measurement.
{"formula": "K2PbBeBr6", "space_group": "R3", "property": "band gap", "method": {"name": "HSE06, without phonons or spin–orbit coupling, but for the values that name the coupling", "program": "dft", "known_error": "In our tests on ten halides of Tl or Pb, HSE06 without spin–orbit coupling missed the measured gap by 0.3 eV on average, either way."}, "notes": ["The change that spin–orbit coupling makes to the gap is from HSE06 made self-consistent with it.", "In our tests on five halides of Tl or Pb, HSE06's gap with the coupling was 0.4 to 1.0 eV narrower than the measured one.", "Coordinates of k are in the reciprocal axes of the conventional cell."], "values": {"band_gap_eV": 4.65, "gap_type": "indirect", "valence_top_at": "zone-boundary point k = (0, 0.5, 1)", "conduction_bottom_at": "zone-boundary point k = (0, 0, 1.5)", "least_direct_gap_eV": 4.74, "least_direct_gap_at": "zone-boundary point k = (0, 0, 1.5)", "band_gap_with_spin_orbit_eV": 4.18, "least_direct_gap_with_spin_orbit_eV": 4.3}, "structure": {"cell": {"a": 7.612, "c": 21.3}, "sites": [["K", "3a", 0, 0, 0], ["K", "3a", 0, 0, 0.4934], ["Pb", "3a", 0, 0, 0.7053], ["Be", "3a", 0, 0, 0.2623], ["Br", "9b", -0.0055, 0.6079, 0.439], ["Br", "9b", 0.0389, 0.2917, 0.2654]], "relaxed_in": "r²SCAN+rVV10", "starting_structure": "a calculated one from the Alexandria database"}, "ground_state": {"method": "r²SCAN+rVV10", "program": "dft", "energy_above_hull_meV_per_atom": 104, "band_gap_eV": 4.16, "band_gap_with_spin_orbit_eV": 3.68, "magnetic_order": "none"}, "run_times": {"this_property": ["HSE06 single point with band energies, 2 runs (10 atoms, 16 k-points): 15 s (bands at 4 k-points) and 27 s (bands at 3 k-points) on 16 vCPUs.", "HSE06+SOC single point with band energies (10 atoms, 16 k-points, bands at 3 k-points): 1.7 min on 16 vCPUs (AMD EPYC).", "Together these used 39 vCPU-minutes."]}}